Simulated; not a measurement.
{"formula": "K3CrW2O9", "space_group": "P-3m1", "property": "band gap", "method": {"name": "HSE06, without phonons or spin–orbit coupling, but for the values that name the coupling", "program": "dft", "known_error": "In our tests on 44 magnetic insulators of 3d metals, HSE06 missed the measured gap, mostly an edge of absorption, by 0.7 eV on average, and was usually too wide."}, "notes": ["Whether the gap is direct is judged in the zone of the magnetic cell, which is twice as large as the crystal's primitive cell and folds its bands.", "Excitations within a partly filled d shell can absorb light far below this gap.", "That is with the moments along c, and is only an estimate, since a magnet's band edges may be other states in the two methods.", "The remaining notes are on the crystal's structure and ground state.", "r²SCAN+U can choose the wrong magnetic order, or give one to a crystal that really has none."], "caution": "The crystal's structure or ground state is in some doubt; see the notes after the results.", "values": {"band_gap_eV": 3.21, "gap_type": "indirect", "least_direct_gap_eV": 3.39, "band_gap_with_spin_orbit_eV": 3.09, "sizes_of_the_largest_moments_within_atomic_spheres_μB": {"Cr": 2.42}}, "structure": {"cell": {"a": 5.524, "c": 6.773}, "sites": [["K", "1a", 0, 0, 0], ["K", "2d", "1/3", "2/3", 0.3326], ["Cr", "1b", 0, 0, 0.5], ["W", "2d", "1/3", "2/3", 0.8211], ["O", "3e", 0.5, 0, 0], ["O", "6i", 0.17, 0.83, 0.6716]], "relaxed_in": "r²SCAN+U (U = 1 eV on Cr and 3 eV on W)", "starting_structure": "a calculated one from the Alexandria database"}, "ground_state": {"method": "r²SCAN+U", "program": "dft", "energy_above_hull_meV_per_atom": 23, "band_gap_eV": 2.25, "band_gap_with_spin_orbit_eV": 2.13, "magnetic_order": "antiferromagnetic"}, "notes_on_the_results": {"notes": ["The gap with spin–orbit coupling is HSE06's, less the 0.12 eV that the coupling takes from the gap in r²SCAN+U on this structure.", "The remaining notes are on the crystal's structure and ground state.", "A non-collinear magnetic order, of which none was calculated, is likely to be lower."]}, "run_times": {"this_property": ["HSE06 single point with band energies (30 atoms, 18 k-points, bands at 6 k-points, spin-polarised): 84 s on 16 vCPUs (Intel Xeon)."]}}